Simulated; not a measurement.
{"formula": "CaBiO3", "space_group": "R3", "property": "surface energy and band edges", "of": {"face": "(1 0 -1 4)", "terminations": ["half a plane of O, with O at 0.61 Å, O at 0.75 Å and 2 Ca at 1.21 Å beneath it as cut", "half a plane of O, with O at 0.17 Å and 2 O at 1.12 Å beneath it as cut"]}, "method": {"name": "r²SCAN on a slab", "program": "dft"}, "notes": ["The cut leaves half of one plane on each side, and a face that ends in a whole plane can have very different values.", "The cut breaks 8.2 Bi–O (2.09 to 2.49 Å) and 8.2 Ca–O (2.34 to 2.47 Å) bonds per nm², for the two new faces together.", "The slab's two sides differ, so its energy and stress are their means, and any pair of numbers is in the order of the terminations.", "The slab is bare and stoichiometric. A learned potential (PET-OMat) chose its cut and starting positions, from which r²SCAN relaxed it, with its middle held.", "The values leave out spin–orbit coupling.", "The remaining notes are on the crystal's structure and ground state.", "The gap in r²SCAN is typically 20 to 30% too narrow, by our tests."], "caution": "Some of these results are doubtful; see the notes after them.", "structure": {"cell": {"a": 5.818, "c": 15.287}, "sites": [["Ca", "3a", 0, 0, 0], ["Ca", "3a", 0, 0, 0.494], ["Bi", "3a", 0, 0, 0.2181], ["Bi", "3a", 0, 0, 0.7081], ["O", "9b", 0.0443, 0.7081, 0.7734], ["O", "9b", 0.0612, 0.3761, 0.2813]], "relaxed_in": "r²SCAN", "starting_structure": "a calculated one from the Alexandria database", "slab": {"atoms": 120, "thickness_A": 18.3, "surface_cell": {"a": 8.43, "b": 11.64, "gamma": 90.0}}}, "values": {"mean_surface_energy_J_per_m2": null, "ionisation_energy_eV": null, "electron_affinity_eV": null}, "ground_state": {"method": "r²SCAN", "program": "dft", "energy_above_hull_meV_per_atom": 20, "magnetic_order": "none"}, "notes_on_the_results": {"notes": ["More than 3.5 Å below the face, neighbouring atoms move 0.5 Å against each other as the slab relaxes, so it may no longer be a piece of this crystal. So its figures are unreliable, and none is given as a value.", "The remaining notes are on the crystal's structure and ground state.", "The crystal lies 20 meV per atom above another structure of this formula, one from OQMD in space group R3 too but with its atoms arranged differently."], "on_the_method": {"known_error": "None applies, since it gives no value."}}, "run_times": {"this_property": ["The learned potential PET-OMat, first guess at the structure, which DFT may not use (10 atoms): 9 s on 4 vCPUs (Intel Xeon).", "The learned potential PET-OMat, screening and relaxations of candidate slabs, 6 runs (at most 128 atoms): from 79 s (1 face) to 7.0 min (14 faces) on 16 vCPUs, summing to 15 min.", "r²SCAN single point, 34 runs: from 12 s (40 atoms, 16 k-points, cell with vacuum) to 14 min (90 atoms, 50 k-points, cell with vacuum) on 16 vCPUs (Intel Xeon), summing to 2.1 h.", "r²SCAN single point, 9 runs: from 18 s (10 atoms, 96 k-points) to 41 s (40 atoms, 4 k-points, cell with vacuum) on 4 vCPUs (Intel Xeon), summing to 4.0 min.", "r²SCAN relaxation in a fixed cell, 8 runs (cell with vacuum): from 51 s (40 atoms, 6 k-points, 8 steps) to 20 min (120 atoms, 20 k-points, 13 steps) on 16 vCPUs (Intel Xeon), summing to 40 min.", "r²SCAN single point with band energies (60 atoms, 12 k-points, bands at 20 k-points, cell with vacuum): 3.0 min on 16 vCPUs (Intel Xeon).", "r²SCAN single point with band energies, 2 runs (10 atoms, bands at 1 k-point): 11 s (4×4×4 k-mesh) and 12 s (100 k-points) on 4 vCPUs (Intel Xeon).", "HSE06 single point with band energies (10 atoms, 100 k-points, bands at 3 k-points): 62 s on 16 vCPUs (Intel Xeon).", "HSE06 single point, 2 runs (cell with vacuum): 54 s (40 atoms, 4 k-points) and 9.3 min (60 atoms, 8 k-points) on 16 vCPUs (Intel Xeon).", "Together these used 52 vCPU-hours.", "These runs were for 10 cuts of its faces together."]}}